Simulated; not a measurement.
{"formula": "Ba2CuUO6", "space_group": "I4/mmm", "property": "altermagnetism and spin splitting", "method": {"name": "r²SCAN+U (U = 3 eV on Cu)", "program": "dft", "known_error": "Its classing of a given order agreed with a second analysis for all 137 antiferromagnets in our tests, so it is as sure as the calculated order and structure."}, "notes": ["The values leave out spin–orbit coupling.", "The remaining notes are on the crystal's structure and ground state.", "In our tests on ten oxides and oxychlorides of divalent Cu, the gap in r²SCAN with a U missed measured ones by 0.4 eV on average, and was from 1.0 too narrow to 0.4 too wide.", "With spin–orbit coupling a gap in r²SCAN+U is usually too narrow, so it needn't be nearer the real one than the gap without.", "r²SCAN+U can choose the wrong magnetic order, or give one to a crystal that really has none."], "structure": {"cell": {"a": 5.784, "c": 8.894}, "sites": [["Ba", "4d", 0, 0.5, 0.25], ["Cu", "2a", 0, 0, 0], ["U", "2b", 0, 0, 0.5], ["O", "4e", 0, 0, 0.2724], ["O", "8h", 0.2431, 0.2431, 0]], "relaxed_in": "r²SCAN+U (U = 3 eV on Cu)", "starting_structure": "a calculated one from the Materials Project"}, "values": {"is_altermagnet": false, "largest_spin_moment_within_a_sphere_μB": 0.69}, "ground_state": {"method": "r²SCAN+U", "program": "dft", "energy_above_hull_meV_per_atom": 16, "magnetic_order": "antiferromagnetic"}, "notes_on_the_results": {"notes": ["In the calculated order, spins are opposed in all of the Cu–Cu pairs at 5.78 Å and in half at 6.04 Å. The real crystal's pattern can be another.", "It isn't an altermagnet, since a translation takes one spin's atoms to the other's, which makes the two spins' bands the same at every k-point. None of the orders that were searched is one."]}}